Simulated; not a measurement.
{"formula": "C14H16CdCl4N2", "space_group": "P2_1/c", "property": "refractive index and optical absorption", "method": {"name": "r²SCAN+rVV10 by independent particles, moved to HSE06's gap, without excitons, local fields, phonons or spin–orbit coupling", "program": "dft", "known_error": "In our tests on 54 crystals with direct gaps over 1.2 eV, it missed the refractive index measured below the gap by 3% on average, while Abbe numbers were about a quarter too high, and absorption near the edge was often only half the measured."}, "notes": ["Local fields would lower the index and the absorption most for light polarised perpendicular to its layers. In our tests on four layered semiconductors, that index less the one within the layers was 0.2 to 0.6 too high, so a large birefringence may be half the real one, and a small one many times too small or of the wrong sign.", "The onsets share the error of HSE06's gap. In our tests on 150 semiconductors to which it gave 1 to 4 eV, HSE06 missed the measured gap by 0.3 eV on average, and was up to about 1 eV too narrow in ionic ones.", "Coordinates of k are in the reciprocal axes of the conventional cell.", "The remaining notes are on the crystal's structure and ground state.", "The gap in r²SCAN+rVV10 is typically 20 to 30% too narrow, by our tests."], "values": {"refractive_index_at_long_wavelengths": 1.81, "electronic_permittivity": 3.29, "refractive_index_at_589_nm": 1.9, "refractive_index_at_589_nm_by_polarisation": {"nearly perpendicular to the ab plane": 1.72, "along b": 1.73, "at 3° from a": 2.21}, "birefringence_at_long_wavelengths": 0.346, "birefringence_at_589_nm": 0.491, "abbe_number": 10, "onset_of_direct_absorption_at_1_per_μm_eV": 3.43, "onset_above_band_gap_eV": 0.03, "onset_of_direct_absorption_at_10_per_μm_eV": 3.45, "direct_absorption_at_589_nm_per_μm": 0, "efficiency_of_an_ideal_solar_cell_0.5_μm_thick_by_direct_absorption_percent": 1.4}, "structure": {"cell": {"a": 17.104, "b": 7.272, "c": 7.138, "beta": 98.02}, "sites": [["N", "4e", 0.1496, 0.0313, 0.596], ["H", "4e", 0.1108, 0.5546, 0.0127], ["H", "4e", 0.1339, 0.167, 0.5618], ["H", "4e", 0.1418, 0.0168, 0.7376], ["H", "4e", 0.2049, 0.7066, 0.862], ["H", "4e", 0.273, 0.212, 0.7747], ["H", "4e", 0.3439, 0.7385, 0.8069], ["H", "4e", 0.4111, 0.1829, 0.7218], ["H", "4e", 0.4754, 0.6584, 0.8627], ["Cd", "2a", 0, 0, 0], ["C", "4e", 0.2317, 0.004, 0.5703], ["C", "4e", 0.2507, 0.6236, 0.9403], ["C", "4e", 0.2892, 0.1135, 0.673], ["C", "4e", 0.3288, 0.64, 0.9101], ["C", "4e", 0.3669, 0.0964, 0.6416], ["C", "4e", 0.3882, 0.5295, 0.0078], ["C", "4e", 0.4684, 0.5503, 0.9644], ["Cl", "4e", 0.0207, 0.693, 0.8158], ["Cl", "4e", 0.1506, 0.0459, 0.0345]], "relaxed_in": "r²SCAN+rVV10", "starting_structure": "a measured one from the Crystallography Open Database"}, "ground_state": {"method": "r²SCAN+rVV10", "program": "dft", "energy_above_hull_meV_per_atom": 145, "magnetic_order": "none"}, "notes_on_the_results": {"notes": ["Every transition is moved up by 0.65 eV, which makes the least direct gap 3.43 eV, as in HSE06. The band gap in HSE06 is 3.40 eV, and without phonons nothing is absorbed between the two.", "The transition across r²SCAN+rVV10's least direct gap, at the zone-boundary point k = (0.5, 0, 0), is allowed: its Kane energy 2|p|²/m is 1.71 eV, as a mean over polarisations. That is summed over the 2 transitions within about 0.03 eV of the lowest.", "Some polarisation reaches 1 per μm at 3.43 eV, and at 4.34 eV all of them do, a spread of 0.91 eV. The first polarisation lies at 5° from a and the last at 40° from a, 35° apart. In between, the strongest absorption falls back to 0.01 per μm, at 3.95 eV.", "Up to 10 eV, the mean ε₂, smoothed by 0.1 eV, has peaks of 6.8 at 3.6 eV, 1.8 at 4.7 eV, 3.2 at 6.3 eV and 1.3 at 7.7 eV."]}, "run_times": {"this_property": ["HSE06 single point with band energies (74 atoms, 12 k-points, bands at 7 k-points): 43 s on 32 vCPUs (AMD EPYC).", "r²SCAN+rVV10 single point with independent-particle optics (74 atoms, 24 k-points, 12-point k-mesh for the optics, 328 bands, k·p interpolation between the k-points): 57 s on 16 vCPUs (AMD EPYC).", "r²SCAN+rVV10 single point with independent-particle optics (74 atoms, 24 k-points, 1 k-point for the optics, 109 empty bands): 37 s on 16 vCPUs (AMD EPYC).", "Together these used 48 vCPU-minutes."]}}